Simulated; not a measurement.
{"formula": "GaAl3N4", "space_group": "Pm", "property": "point defect", "of": {"defect": "interstitial H"}, "method": {"name": "DD-RSH-CAM supercell at one k-point, with the atoms held where r²SCAN left them after a search in PBEsol, and corrected for its size", "program": "VASP 6.6.1, with our DFT code for the band gap and the permittivities, and pydefect 0.10.1 for the correction", "known_error": "Hydrogen's levels were 0.13 eV from measured ones on average in eight semiconductors, though in wide gaps it came out deep where a shallow state is also seen."}, "notes": ["Charges from +1 to −1 were calculated, in a supercell of 64 atoms whose images lie 9.7 Å apart. There, at one mean-value k-point, away from Γ, VASP relaxed eleven defect structures with PBEsol, and then, with r²SCAN, the best at each charge that the defect held. A relaxation stops, often at its first step in the second functional, once it is predicted to gain under 4 meV more in the first or 8 meV in the second, and that gain is counted. One that runs out of steps may have up to 50 meV left. The size correction (after Kumagai and Oba) uses a static permittivity of 8.1 to 9.4 by axis.", "Only its likeliest places were calculated, so a lower one may have been missed. Only the nearest neighbours are listed, so longer bonds may be left out.", "The remaining notes are on the crystal's structure and ground state.", "The gap in r²SCAN is typically 20 to 30% too narrow, by our tests."], "caution": "Some of these results are doubtful; see the notes after them.", "values": {"host_band_gap_eV": 5.7, "stable_charges": [1, -1], "transition_levels": [{"charges": "+1/-1", "above_valence_band_eV": 3.66, "below_conduction_band_eV": 2.04}]}, "structure": {"cell": {"a": 5.038, "b": 3.125, "c": 5.411, "beta": 90.04}, "sites": [["Ga", "1a", 0, 0, 0], ["Al", "1a", 0.4985, 0, 0.3346], ["Al", "1b", 0.4988, 0.5, 0.8313], ["Al", "1b", 0.9992, 0.5, 0.4989], ["N", "1a", 0.3888, 0, 0.9999], ["N", "1a", 0.8761, 0, 0.3403], ["N", "1b", 0.3768, 0.5, 0.4991], ["N", "1b", 0.8741, 0.5, 0.8255]], "relaxed_in": "r²SCAN", "starting_structure": "a calculated one from the Materials Project"}, "ground_state": {"method": "r²SCAN", "program": "our DFT code", "energy_above_hull_meV_per_atom": 4, "magnetic_order": "none"}, "notes_on_the_results": {"notes": ["VASP then ran DD-RSH-CAM on three of the defect's structures and on the perfect cell, with the atoms held. Those are the states that were stable in r²SCAN or might become so, and the hybrid hasn't tested any other charge. The valence-band top is the perfect cell's highest level, moved by r²SCAN's step from its k-point to the true top, and the gap of 5.7 eV is DD-RSH-CAM's by our DFT code. DD-RSH-CAM's share of exact exchange falls from 100% at short range to 22% at long range, which is the inverse of the crystal's electronic permittivity, and is half way between at 0.3 Å.", "As the Fermi level rises through the gap, the defect's charge goes from +1 to −1. (+1/−1) lies 3.66 eV above the valence-band top and 2.04 eV below the conduction-band bottom. It takes more than one electron at once (negative U), and there the charge 0 lies 0.85 eV higher.", "Counting from the valence-band top, the study from r²SCAN's energies, in HSE06's gap of 4.9 eV, has (+1/−1) at 3.03 eV. That puts (+1/−1) 1.90 eV below HSE06's conduction-band bottom.", "At a charge of +1, it has 1 N at 1.05 Å. At a charge of −1, it has 3 Al at 1.75 Å.", "Another form of this crystal is 3 meV per atom lower, so this one may be unstable to a distortion that this supercell can't hold."]}, "run_times": {"this_property": ["Our DFT code, r²SCAN DFPT permittivity and Born charges with their ground state (8 atoms, 108 k-points, further k-points of its own for the field's response): 5 s on 16 vCPUs (AMD EPYC).", "Our DFT code, RPA@r²SCAN dielectric matrix at one q-point with its ground state (8 atoms, 8 k-points, 765 empty bands, 150 eV screening cutoff): 8 s on 4 vCPUs (AMD EPYC).", "Our DFT code, DD-RSH-CAM single point (8 atoms, 72 k-points): 9 s on 16 vCPUs (AMD EPYC 9R45).", "Our DFT code, DD-RSH-CAM's screened stand-in single point with band energies (8 atoms, 72 k-points, bands at 2 k-points): 20 s on 16 vCPUs (AMD EPYC).", "Our DFT code, r²SCAN single point (8 atoms, 108 k-points): 5 s on 4 vCPUs (AMD EPYC 9R45).", "Our DFT code, HSE06 single point with band energies (8 atoms, 72 k-points, bands at 2 k-points): 32 s on 16 vCPUs (Intel Xeon).", "Our DFT code, r²SCAN single point with band energies (8 atoms, 216 k-points, bands at 4 k-points): 9 s on 4 vCPUs (Intel Xeon Platinum 8375C).", "Our DFT code, r²SCAN DFPT Γ-point phonons, permittivity and Born charges with their ground state (8 atoms, 108 k-points, further k-points of its own for the field's response): 11 s on 16 vCPUs (Intel Xeon).", "pydefect, finite-size charge corrections, 13 runs: 2 s each on 4 vCPUs, summing to 26 s.", "Its runs, timed or not, include those on the perfect crystal, and the semilocal search for the defect's structures."]}}